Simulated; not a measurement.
{"formula": "Na3Ce2InS6", "space_group": "C2/m", "property": "electric field gradients and quadrupole couplings", "method": {"name": "r²SCAN", "program": "dft", "known_error": "In our tests on 74 crystals, none a known magnet or with a U, 83 quadrupole couplings lay typically 10% from the measured ones, but small ones can be far off, and in four salts with nearly degenerate d orbitals Fe's Mössbauer splittings were mostly 1.6 to 3 times too large."}, "notes": ["The gradients are for atoms at rest. Vzz is the tensor's principal value of largest size. A coupling is the size of eQVzz/h, for the isotope's tabulated quadrupole moment Q (Stone, IAEA, INDC(NDS)-0833, 2021). A site's number counts its element's sites in the structure's order.", "Spin–orbit coupling is left out, which can move the gradients at and beside Ce and In. In our tests it moved some heavy elements' by next to nothing, and Bi's in Bi₂Se₃ by over half.", "The gradients are those of the magnetic state, whose order, uneven filling of the orbitals or slight distortion can give a site a gradient or an asymmetry that the structure's symmetry forbids. Where it makes a site's atoms differ, the largest is given. An NQR line leaves out the hyperfine field of that order, which would split it.", "The remaining notes are on the crystal's structure and ground state.", "r²SCAN leaves the 4f electron of trivalent Ce at the Fermi level, which can make an insulator a metal. A partly filled 4f shell has several states in r²SCAN, and a calculation can end in one that is up to 0.1 eV per atom above the lowest.", "Beside the open 4f shell of trivalent Ce, Eu or Yb, the gap in r²SCAN usually opens at the 4f levels, and was 4 to 8 times too narrow in our tests on five oxides.", "r²SCAN can choose the wrong magnetic order, or give one to a crystal that really has none."], "caution": "The crystal's structure or ground state is in some doubt; see the notes after the results.", "structure": {"cell": {"a": 7.004, "b": 12.147, "c": 7.075, "beta": 109.26}, "sites": [["Na", "2a", 0, 0, 0], ["Na", "4g", 0, 0.3359, 0], ["Ce", "4h", 0, 0.1671, 0.5], ["In", "2d", 0, 0.5, 0.5], ["S", "4i", 0.2614, 0, 0.7287], ["S", "8j", 0.2359, 0.342, 0.7334]], "relaxed_in": "r²SCAN", "starting_structure": "a calculated one from the Alexandria database"}, "values": {"sites": {"Na1": {"Vzz_1e21_V_per_m2": 0.66, "asymmetry": 0.5, "isotope": "23Na", "quadrupole_coupling_size_MHz": 1.67, "highest_NQR_line_MHz": 0.867}, "Na2": {"Vzz_1e21_V_per_m2": -0.37, "asymmetry": 0.11, "isotope": "23Na", "quadrupole_coupling_size_MHz": 0.921, "highest_NQR_line_MHz": 0.461}, "Ce": {"Vzz_1e21_V_per_m2": null}, "In": {"Vzz_1e21_V_per_m2": -1.27, "asymmetry": 0.12, "Vzz_axis": "towards a neighbouring S", "isotope": "115In", "quadrupole_coupling_size_MHz": 23.8, "highest_NQR_line_MHz": 3.96}, "S1": {"Vzz_1e21_V_per_m2": 6.45, "asymmetry": 0.01, "isotope": "33S", "quadrupole_coupling_size_MHz": 10.8, "highest_NQR_line_MHz": 5.41}, "S2": {"Vzz_1e21_V_per_m2": 6.1, "asymmetry": 0.05, "isotope": "33S", "quadrupole_coupling_size_MHz": 10.2, "highest_NQR_line_MHz": 5.12}}}, "ground_state": {"method": "r²SCAN", "program": "dft", "energy_above_hull_meV_per_atom": 36, "magnetic_order": "antiferromagnetic", "kind_of_order_is_decided_in_this_method": false}, "notes_on_the_results": {"notes": ["In 10²¹ V/m², Vzz comes out as +3.91 (asymmetry 0.09) at Ce. That isn't given as a value, since the f shell may be partly filled, and this calculation can't be relied on for which of its orbitals are filled.", "By Löwdin's projections, In's p orbital along the axis of Vzz holds 0.52 electrons, and the two across it 0.52 each on average. These counts move charge from anions to cations, so they compare only between sites with like neighbours, and to about 0.03 electron. In our tests an imbalance of under 0.2 electron followed the gradient poorly.", "The remaining notes are on the crystal's structure and ground state.", "The magnetic order is undecided, since the states that were compared may fill their orbitals differently."]}, "run_times": {"this_property": ["r²SCAN single point with electric field gradients (12 atoms, 135 k-points, spin-polarised): 75 s on 16 vCPUs (Intel Xeon).", "r²SCAN single point (12 atoms, 135 k-points, spin-polarised): 1.7 min on 16 vCPUs (Intel Xeon).", "Together these used 47 vCPU-minutes."]}}